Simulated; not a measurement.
{"formula": "CoSb2O3Cl2", "space_group": "P-1", "property": "Bader charges", "method": {"name": "r²SCAN+U+rVV10 (U = 2.3 eV on Co), with Bader's analysis of the density", "program": "our DFT code", "known_error": "In our tests on over 100 crystals, our DFT code's and VASP's mean charges of an element differed by 0.01 e in the median, and by about 0.3 e at most, in perchlorates, where our DFT code's match a calculation with all the electrons."}, "notes": ["A Bader charge is not an oxidation state: in a salt it's usually smaller, and in an alloy it also counts how the atoms share the space.", "Our own script averages the atoms' charges, and gives any maximum of the density on a bond between two like atoms of a non-metal or metalloid to those atoms.", "The values leave out spin–orbit coupling.", "The remaining notes are on the crystal's structure and ground state.", "In our tests on oxides, the gap in r²SCAN with a U missed measured ones by 0.5 eV on average, and was about as often too wide as too narrow.", "r²SCAN+U+rVV10 can choose the wrong magnetic order, or give one to a crystal that really has none."], "structure": {"cell": {"a": 5.261, "b": 7.364, "c": 7.969, "alpha": 90.9, "beta": 81.94, "gamma": 79.44}, "sites": [["Co", "2i", 0.0201, 0.4836, 0.2885], ["Sb", "2i", 0.3931, 0.7138, 0.9829], ["Sb", "2i", 0.4278, 0.7237, 0.5367], ["O", "2i", 0.2649, 0.4912, 0.4718], ["O", "2i", 0.2733, 0.6517, 0.7662], ["O", "2i", 0.2823, 0.4831, 0.081], ["Cl", "2i", 0.1556, 0.2035, 0.7629], ["Cl", "2i", 0.2564, 0.1371, 0.285]], "relaxed_in": "r²SCAN+U+rVV10 (U = 2.3 eV on Co)", "starting_structure": "a calculated one from the Open Quantum Materials Database"}, "values": {"mean_charges_e": {"Co": 1.39, "Sb": 1.93, "O": -1.29, "Cl": -0.69}, "mean_basin_volumes_Å3": {"Co": 10.0, "Sb": 21.5, "O": 13.0, "Cl": 29.0}}, "ground_state": {"method": "r²SCAN+U+rVV10", "program": "our DFT code", "energy_above_hull_meV_per_atom": 0, "magnetic_order": "antiferromagnetic"}, "run_times": {"this_property": ["Our DFT code, r²SCAN+U+rVV10 single point with Bader charges (32 atoms, 72 k-points, spin-polarised): 2.5 min on 16 vCPUs (Intel Xeon)."]}}